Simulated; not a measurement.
{"formula": "Ag2FeI4", "space_group": "I-42m", "property": "orbital make-up of the electronic states", "method": {"name": "r²SCAN+U+rVV10 (U = 2.5 eV on Fe), with Löwdin's projections of the states", "program": "our DFT code", "known_error": "In our tests on eleven compounds of Cr to Ni, VASP's U, which acts on other orbitals than our DFT code's, gave the d states 1 to 9 points more of the valence edge, in one made the lowest empty state another band's, and moved the d states' centre up by up to 0.4 eV and the anion's p down by up to 0.6 in the five where those were compared, while another choice of orbitals often changes a share by 10 to 60% of itself."}, "notes": ["Our DFT code projects the states on free atoms' orbitals, made orthogonal by Löwdin's method, and our own script averages over energy, so counts and shares are approximate.", "A shell's centre is the mean energy of the middle 80% of its filled states, over all its element's atoms, and its marks are the means around their 10% and 90% points. Its count includes its share of the bonds, so a formally empty shell has one too.", "Energies are from the valence-band top, and states are counted down to −12 eV, or −17 for I 5p. A shell may have gaps between its marks, so its centre is a mean and needn't be a level. Weight in a distant band can pull a mark far out, and the centre too.", "The U lowers the filled states of the shell that it acts on and raises the empty ones, so these figures depend on its size.", "The shares of the highest filled and the lowest empty state are means over any states that are degenerate with them. Those within 0.3 eV can differ, since a flatter band nearby can outweigh that state.", "The rest of the states lies in shells that aren't named, such as most elements' outer s, or in no orbital, as between the atoms. Most metals' empty p shells aren't projected on, so their neighbours' counts and shares take in part of that weight.", "These states are calculated without spin–orbit coupling, which would split I 5p.", "The remaining notes are on the crystal's structure and ground state.", "In our tests on five chlorides and bromides, the gap in r²SCAN with a U was up to 1.5 eV too narrow.", "With spin–orbit coupling a gap in r²SCAN+U+rVV10 is usually too narrow, so it needn't be nearer the real one than the gap without.", "r²SCAN+U+rVV10 can choose the wrong magnetic order, or give one to a crystal that really has none."], "caution": "The crystal's structure or ground state is in some doubt; see the notes after the results.", "values": {"filled_shells": {"Ag 4d": {"electrons_per_atom": 9.9, "centre_eV": -2.75, "lower_mark_eV": -3.7, "upper_mark_eV": -1.0}, "Fe 3d": {"electrons_per_atom": 6.3, "centre_eV": -4.31, "lower_mark_eV": -5.5, "upper_mark_eV": -1.1}, "I 5p": {"electrons_per_atom": 5.5, "centre_eV": -2.15, "lower_mark_eV": -3.9, "upper_mark_eV": -0.5}}, "shares_within_0.3_eV_of_the_valence_band_top_percent": {"I 5p": 67, "Ag 4d": 22, "Fe 3d": 8, "the rest": 2}, "shares_within_0.3_eV_of_the_conduction_band_bottom_percent": {"Fe 3d": 87, "I 5p": 7, "the rest": 6}, "shares_of_the_highest_filled_state_percent": {"I 5p": 73, "Ag 4d": 21, "Fe 3d": 5, "the rest": 1}, "shares_of_the_lowest_empty_state_percent": {"Fe 3d": 88, "I 5p": 2, "the rest": 9}}, "structure": {"cell": {"a": 6.346, "c": 12.406}, "sites": [["Ag", "4d", 0, 0.5, 0.25], ["Fe", "2a", 0, 0, 0], ["I", "8i", 0.2527, 0.2527, 0.1128]], "relaxed_in": "r²SCAN+U+rVV10 (U = 2.5 eV on Fe)", "starting_structure": "a calculated one, made by putting other elements into a structure from the Materials Project or the Crystallography Open Database and relaxing it with the learned potential PET-OMat"}, "ground_state": {"method": "r²SCAN+U+rVV10", "program": "our DFT code", "energy_above_hull_meV_per_atom": 30, "magnetic_order": "antiferromagnetic"}, "notes_on_the_results": {"notes": ["The remaining notes are on the crystal's structure and ground state.", "The electrons with a U may settle in several states, and this is the lowest that a search found in this cell."]}, "run_times": {"this_property": ["Our DFT code, r²SCAN+U+rVV10 single point with density of states (14 atoms, 5×5×5 k-mesh, 10×10×10 k-mesh for the density of states, spin-polarised): 6.0 min on 16 vCPUs (Intel Xeon)."]}}